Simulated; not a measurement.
{"property": "how strain changes a point defect's energies", "host": "zinc-blende CdTe", "formula": "CdTe", "defect": "Pd on a site of Cd", "symbol": "Pd_Cd", "method": "Plane-wave PAW DFT, in a supercell of 256 sites with one k-point away from Γ, Gaussian smearing of 0.01 eV and no symmetry, at 0 K and without vibrations, dispersion or spin–orbit coupling. Each charge starts from its own lowest site, structure and spin, which a search of many sites, rebonded shapes and random moves had found in r²SCAN and HSE06, without strain. Other low shapes or spins were tried again here, and any that came lower was taken. HSE06 relaxed the atoms to 0.005 eV/Å without strain, and to 0.01 at each strain of the series. DD-r²SCAN and r²SCAN each moved the atoms again, without strain. Each method has its own lattice and elastic constants, and its cutoff's middle is 390 eV in HSE06, 450 eV in DD-r²SCAN and 450 eV in r²SCAN. DD-r²SCAN is a dielectric-dependent global hybrid on r²SCAN, whose 13.3% of exact exchange is the inverse of r²SCAN's optical permittivity. Each relaxed cell was searched for lower electronic states, with an open shell's net spin held. A strained one starts from the unstrained structure and magnetic order, so another form may come lower under strain. Dipoles come from the stress less the perfect supercell's, averaged over the defect's own symmetry. Charged formation energies have Kumagai and Oba's correction, with r²SCAN's static permittivity and its slope in the strain. Their dipoles take the band edge's own slope, in place of the program's estimated offset.", "known_error": "Against measurements, and as a share of their mean size, HSE06 missed the volumes of 12 dopants in Si, Ge, GaAs and diamond by 20% on average, the pressure shifts of 16 levels in Si, Ge, GaAs and InP by 19%, and the traceless dipoles of 6 defects in Si and diamond by 26%, with every clear sign right. Most of those levels' shifts are largely the band's own. No other host was checked, and so no oxide or nitride.", "definitions": "Strain and stress are positive in tension. The conventional cell's a lies along x and its b in the plane of x and y, and tensors are listed as xx, yy, zz, yz, xz and xy. The elastic dipole is minus the formation energy's slope in the strain, with the atoms' chemical potentials fixed. The relaxation volume is that energy's slope in the pressure, where 1 Å³ is 6.24 meV/GPa. It's the crystal's change of volume at a fixed number of sites. An atom's listed neighbours are only its nearest, and may leave out bonds that are over about a tenth longer. A charged defect's values depend on where its electrons go, and have the Fermi level tied to the valence band's top unless they name the conduction band. Where a strain splits either edge, dipoles and slopes take its mean, while the series takes the highest valence state and the lowest conduction one. Under biaxial strain the crystal is a film on the named plane with a free face, and under uniaxial stress a bar along the named direction with free sides, both by linear elasticity. Slopes are for the printed orientation under each equivalent plane or direction. The series takes at each sign the one that lowers the energy most, as if the defect could turn. Each charge is oriented and turned by itself, so the difference of two charges' printed slopes needn't be a level's.", "notes": ["At the charge +1: Another spin lay close in the search, so the spin is uncertain.", "At a biaxial strain of +1% in HSE06, the charge -1 may have changed its form, as an atom moved 0.21 Å and its energy is 25 meV lower than the stresses account for."], "host_crystal": {"space_group": "F-43m", "a_b_c_Å": {"HSE06": [6.564, 6.564, 6.564], "DD-r²SCAN": [6.542, 6.542, 6.542], "r²SCAN": [6.557, 6.557, 6.557]}, "volume_per_atom_Å3": {"HSE06": 35.35, "DD-r²SCAN": 34.99, "r²SCAN": 35.25}, "bulk_modulus_GPa": {"HSE06": 40, "DD-r²SCAN": 42, "r²SCAN": 40}, "elastic_constants_in_HSE06_GPa": {"C11": 52, "C12": 33, "C44": 20}, "band_gap_eV": {"HSE06": 1.5, "DD-r²SCAN": 1.83, "r²SCAN": 1.17}, "gap_under_pressure_meV_per_GPa": {"HSE06": 86.0, "DD-r²SCAN": 83.7, "r²SCAN": 79.7}, "dipole_to_add_per_unit_charge_for_the_conduction_band_in_HSE06_eV": [3.4, 3.4, 3.4, 0.0, 0.0, 0.0]}, "states": [{"charge": 1, "net_spin_μB": 3, "structure_in_HSE06": {"point_group_within_0.04_Å": "-43m", "in_words": "One Pd has 4 Te at 2.67 Å, and lies on a site of Cd, which in the perfect crystal has 4 neighbours at a mean 2.84 Å. The largest moments, in μB, are 0.92 on Pd, 0.33 on Te, 0.33 on Te and 0.33 on Te.", "nearest_atoms_Å": ["Pd 0.00 0.00 0.00", "Te -1.54 -1.54 -1.54", "Te 1.54 1.54 -1.54", "Te 1.54 -1.54 1.54", "Te -1.54 1.54 1.54"]}, "Bader_charges_and_volumes_in_HSE06": "Pd -0.02 e and 25.2 Å³; the perfect host's Cd +0.63 e and 24.9 Å³; the perfect host's Te -0.63 e and 45.7 Å³", "elastic_dipole_eV": {"HSE06": [-2.7, -2.7, -2.7, 0.0, 0.0, 0.0], "DD-r²SCAN": [-2.7, -2.7, -2.7, 0.0, 0.0, 0.0], "r²SCAN": [-3.0, -3.0, -3.0, 0.0, 0.0, 0.0]}, "relaxation_volume_Å3": {"HSE06": -10.8, "DD-r²SCAN": -10.4, "r²SCAN": -12.1}, "relaxation_volume_with_the_Fermi_level_at_the_conduction_band_Å3": {"HSE06": 3.0, "DD-r²SCAN": 3.0, "r²SCAN": 0.6}, "slopes_of_the_formation_energy": {"meV_per_%_of_biaxial_strain": {"(0 0 1), (0 1 0), (1 0 0)": {"HSE06": 19, "DD-r²SCAN": 18, "r²SCAN": 20}}, "meV_per_%_of_strain_under_uniaxial_stress": {"[1 1 0], [1 -1 0], [1 0 -1], [0 1 1], [0 1 -1], [1 0 1]": {"HSE06": 9, "DD-r²SCAN": 9, "r²SCAN": 10}}}}, {"charge": 0, "net_spin_μB": 2, "structure_in_HSE06": {"point_group_within_0.04_Å": "mm2", "in_words": "One Pd has 4 Te at 2.68 to 2.70 Å, and lies 0.19 Å from a site of Cd, which in the perfect crystal has 4 neighbours at a mean 2.84 Å. The largest moments, in μB, are 0.84 on Pd, 0.25 on Te, 0.25 on Te and 0.14 on Te.", "nearest_atoms_Å": ["Pd 0.00 0.00 0.00", "Te -1.66 -1.66 -1.30", "Te 1.66 1.66 -1.30", "Te 1.50 -1.50 1.68", "Te -1.50 1.50 1.68"]}, "Bader_charges_and_volumes_in_HSE06": "Pd +0.01 e and 25.4 Å³", "elastic_dipole_eV": {"HSE06": [-3.2, -3.2, -5.1, 0.0, 0.0, 2.3], "DD-r²SCAN": [-3.3, -3.3, -5.2, 0.0, 0.0, 2.4], "r²SCAN": [-3.4, -3.4, -5.2, 0.0, 0.0, 2.3]}, "relaxation_volume_Å3": {"HSE06": -15.6, "DD-r²SCAN": -15.2, "r²SCAN": -16.0}, "slopes_of_the_formation_energy": {"meV_per_%_of_biaxial_strain": {"(0 0 1)": {"HSE06": -1, "DD-r²SCAN": -3, "r²SCAN": -1}, "(0 1 0), (1 0 0)": {"HSE06": 41, "DD-r²SCAN": 40, "r²SCAN": 40}}, "meV_per_%_of_strain_under_uniaxial_stress": {"[1 1 0]": {"HSE06": -24, "DD-r²SCAN": -25, "r²SCAN": -23}, "[1 -1 0]": {"HSE06": 23, "DD-r²SCAN": 23, "r²SCAN": 22}, "[1 0 -1], [0 1 1], [0 1 -1], [1 0 1]": {"HSE06": 20, "DD-r²SCAN": 20, "r²SCAN": 20}}}}, {"charge": -1, "net_spin_μB": 1, "structure_in_HSE06": {"point_group_within_0.04_Å": "3m", "in_words": "One Pd has 4 Te at 2.67 to 2.73 Å, and lies on a site of Cd, which in the perfect crystal has 4 neighbours at a mean 2.84 Å. The largest moments, in μB, are 0.61 on Pd and 0.15 on Te.", "nearest_atoms_Å": ["Pd 0.00 0.00 0.00", "Te 1.54 1.54 -1.54", "Te -1.51 -1.50 -1.70", "Te 1.70 -1.50 1.50", "Te -1.51 1.70 1.51"]}, "Bader_charges_and_volumes_in_HSE06": "Pd -0.05 e and 26.1 Å³", "elastic_dipole_eV": {"HSE06": [-3.9, -3.9, -3.9, 1.3, 1.3, -1.3], "DD-r²SCAN": [-4.1, -4.1, -4.1, 1.3, 1.3, -1.3], "r²SCAN": [-4.2, -4.2, -4.2, 1.4, 1.4, -1.4]}, "relaxation_volume_Å3": {"HSE06": -15.6, "DD-r²SCAN": -15.7, "r²SCAN": -16.8}, "relaxation_volume_with_the_Fermi_level_at_the_conduction_band_Å3": {"HSE06": -29.4, "DD-r²SCAN": -29.1, "r²SCAN": -29.6}, "slopes_of_the_formation_energy": {"meV_per_%_of_biaxial_strain": {"(0 0 1), (0 1 0), (1 0 0)": {"HSE06": 27, "DD-r²SCAN": 27, "r²SCAN": 28}}, "meV_per_%_of_strain_under_uniaxial_stress": {"[1 1 0], [1 0 -1], [0 1 -1]": {"HSE06": 26, "DD-r²SCAN": 27, "r²SCAN": 27}, "[1 -1 0], [0 1 1], [1 0 1]": {"HSE06": 1, "DD-r²SCAN": 0, "r²SCAN": 0}}}}], "levels": [{"transition": "(+1/0)", "above_the_valence_band_eV": {"HSE06": 0.16, "DD-r²SCAN": 0.28, "r²SCAN": 0.13}, "growth_of_its_distance_from_the_valence_band_meV_per_GPa": {"HSE06": -30, "DD-r²SCAN": -30, "r²SCAN": -24}, "growth_of_its_distance_from_the_conduction_band_meV_per_GPa": {"HSE06": 116, "DD-r²SCAN": 113, "r²SCAN": 104}}, {"transition": "(0/-1)", "above_the_valence_band_eV": {"HSE06": 0.76, "DD-r²SCAN": 0.92, "r²SCAN": 0.67}, "growth_of_its_distance_from_the_valence_band_meV_per_GPa": {"HSE06": 0, "DD-r²SCAN": -3, "r²SCAN": -6}, "growth_of_its_distance_from_the_conduction_band_meV_per_GPa": {"HSE06": 86, "DD-r²SCAN": 87, "r²SCAN": 85}}], "agreement_of_the_methods": "Each of the defect's volumes and slopes has 3 methods. Of the 17 that aren't close to zero, they agree on every sign, and their range is a median 7% of the largest size. They agree on the order of the charges' volumes.", "series_in_HSE06": {"hydrostatic_pressure": {"volume_change_%": [-1.5, 0.0, 1.5], "pressure_GPa": [0.61, 0.0, -0.57], "band_gap_eV": [1.552, 1.501, 1.45], "charge_+1": {"change_in_formation_energy_meV": [-41, 0, 38], "the_same_at_the_conduction_band_meV": [10, 0, -12], "mean_distance_from_Pd_to_its_4_nearest_Te_Å": [2.657, 2.668, 2.68]}, "charge_0": {"change_in_formation_energy_meV": [-59, 0, 56], "mean_distance_from_Pd_to_its_4_nearest_Te_Å": [2.68, 2.692, 2.706]}, "charge_-1": {"change_in_formation_energy_meV": [-60, 0, 56], "mean_distance_from_Pd_to_its_4_nearest_Te_Å": [2.695, 2.71, 2.726]}, "(+1/0)_above_the_valence_band_eV": [0.141, 0.159, 0.177], "(0/-1)_above_the_valence_band_eV": [0.755, 0.755, 0.755]}, "biaxial_strain_on_(0 0 1)_unless_another_is_named": {"strain_%": [-2.0, -1.0, 0.0, 1.0, 2.0], "stress_GPa": [-0.88, -0.43, 0.0, 0.41, 0.79], "volume_change_per_unit_strain": 0.7, "band_gap_eV": [1.487, 1.497, 1.501, 1.427, 1.356], "rise_of_the_valence_top_beyond_its_mean_slope_meV": [56, 27, 0, 48, 92], "what_spin–orbit_coupling_would_add_to_that_rise_meV": [2, 1, 0, -23, -43], "charge_+1": {"change_in_formation_energy_meV": [13, 7, 0, 66, 125], "the_same_at_the_conduction_band_meV": [-1, 3, 0, -7, -19], "mean_distance_from_Pd_to_its_4_nearest_Te_Å": [2.658, 2.662, 2.668, 2.674, 2.679]}, "charge_0": {"plane": ["(0 1 0)", "(0 1 0)", null, "(0 0 1)", "(0 0 1)"], "change_in_formation_energy_meV": [-118, -50, 0, 0, 0], "mean_distance_from_Pd_to_its_4_nearest_Te_Å": [2.677, 2.686, 2.692, 2.698, 2.705]}, "charge_-1": {"change_in_formation_energy_meV": [-150, -70, 0, -69, -130], "mean_distance_from_Pd_to_its_4_nearest_Te_Å": [2.696, 2.703, 2.71, 2.713, 2.719]}, "(+1/0)_above_the_valence_band_eV": [0.028, 0.102, 0.159, 0.092, 0.034], "(0/-1)_above_the_valence_band_eV": [0.724, 0.736, 0.755, 0.687, 0.625]}, "uniaxial_stress_along_[1 1 0]_unless_another_is_named": {"strain_%": [-1.0, 0.0, 1.0], "stress_GPa": [-0.42, 0.0, 0.41], "volume_change_per_unit_strain": 0.35, "band_gap_eV": [1.472, 1.501, 1.464], "rise_of_the_valence_top_beyond_its_mean_slope_meV": [40, 0, 24], "what_spin–orbit_coupling_would_add_to_that_rise_meV": [-18, 0, -5], "charge_+1": {"change_in_formation_energy_meV": [30, 0, 33], "the_same_at_the_conduction_band_meV": [1, 0, -4], "mean_distance_from_Pd_to_its_4_nearest_Te_Å": [2.665, 2.668, 2.671]}, "charge_0": {"direction": ["[1 -1 0]", null, "[1 1 0]"], "change_in_formation_energy_meV": [-24, 0, -23], "mean_distance_from_Pd_to_its_4_nearest_Te_Å": [2.69, 2.692, 2.695]}, "charge_-1": {"direction": ["[1 1 0]", null, "[1 -1 0]"], "change_in_formation_energy_meV": [-77, 0, -35], "mean_distance_from_Pd_to_its_4_nearest_Te_Å": [2.706, 2.71, 2.711]}, "(+1/0)_above_the_valence_band_eV": [0.106, 0.159, 0.103], "(0/-1)_above_the_valence_band_eV": [0.702, 0.755, 0.744]}}, "run_times": ["r²SCAN relaxation and search for lower states of the perfect supercell, in the DFT code (256 atoms): 874 s on 32 vCPUs (Intel Xeon).", "r²SCAN relaxation, in the DFT code, 2 runs (256 atoms): 790 to 1,071 s each on 32 vCPUs (AMD EPYC 9755).", "HSE06 relaxation and search for lower states of the perfect supercell, in the DFT code (256 atoms): 171 s on one H100.", "HSE06 relaxation, in the DFT code, 2 runs (256 atoms): 78 to 170 s each on one H100.", "HSE06 relaxation and search for lower states, in the DFT code, 4 runs (256 atoms): 168 to 461 s each on one H100.", "HSE06 relaxations and searches for lower states under strain of the perfect supercell, in the DFT code, 5 runs (256 atoms): 313 to 651 s each on one H100.", "HSE06 relaxations and searches for lower states under strain, in the DFT code, 3 runs (256 atoms): 1,303 to 2,813 s each on one H100.", "DD-r²SCAN relaxation and search for lower states of the perfect supercell, in the DFT code (256 atoms): 246 s on one H100.", "DD-r²SCAN relaxation and search for lower states, in the DFT code, 3 runs (256 atoms): 278 to 487 s each on one H100.", "r²SCAN relaxation and search for lower states, in the DFT code, 3 runs (256 atoms): 1,196 to 1,975 s each on 32 vCPUs (AMD EPYC 9755, Intel Xeon 6975P-C)."]}